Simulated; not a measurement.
{"formula": "MgRuO4", "space_group": "P2_1/c", "property": "band gap", "method": {"name": "HSE06, without phonons or spin–orbit coupling", "program": "our DFT code", "known_error": "In our one test on a magnet of a 4d or 5d metal HSE06's gap was about 2 eV wider than the measured one, and in 44 magnetic insulators of 3d metals it missed by 0.7 eV on average."}, "notes": ["Whether the gap is direct is judged in the zone of the magnetic cell, which is twice as large as the crystal's primitive cell and folds its bands.", "The remaining notes are on the crystal's structure and ground state.", "Without a U, r²SCAN can turn an insulating oxide or halide with moments into a metal.", "r²SCAN can give a metal moments that are too large, or that the real one lacks, and can choose the wrong order."], "caution": "Some of these results are doubtful; see the notes after them.", "structure": {"cell": {"a": 5.537, "b": 4.589, "c": 5.499, "beta": 113.35}, "sites": [["Mg", "2a", 0, 0, 0], ["Ru", "2d", 0.5, 0, 0.5], ["O", "4e", 0.1834, 0.1909, 0.369], ["O", "4e", 0.3542, 0.7242, 0.6712]], "relaxed_in": "r²SCAN", "starting_structure": "a calculated one from the Alexandria database"}, "values": {"band_gap_eV": 0.78, "gap_type": "indirect", "least_direct_gap_eV": 1.19}, "ground_state": {"method": "r²SCAN", "program": "our DFT code", "energy_above_hull_meV_per_atom": 67, "band_gap_eV": 0.0, "magnetic_order": "antiferromagnetic"}, "repeats": [{"of": "relaxation and ground state", "report": ["VASP relaxed MgRuO₄ again in r²SCAN, from our DFT code's structure but with its own starting spins, with VASP's own PAW files and energies of the elements. Our DFT code's values are in brackets.", "It has space group P2_1/c, with a = 5.524 Å (5.537 Å), b = 4.595 Å (4.589 Å), c = 5.495 Å (5.499 Å), β = 113.34° (113.35°), and no atom shifted by more than 0.011 Å within the cell.", "Formation energy: −1.596 eV per atom (−1.578).", "Volume: 10.67 Å³ per atom (10.69).", "Gap in HSE06: 0.86 eV (0.78).", "Gap in r²SCAN: 0.00 eV (0.00).", "Net moment: 0.00 μB per formula unit (0.00).", "Largest site moment: 0.87 μB (0.86).", "Magnetism: antiferromagnetic, with no net moment. Spins are opposed in all of the Ru–Ru pairs at 3.58 Å and in none at 4.59 Å. The spins form alternating (001) layers, 2.5 Å apart. The moments within atomic spheres, whose radii are about 0.4 of each atom's shortest bond and so grow with it, are Ru ±0.87, O1 ±0.08 μB.", "This is the lowest state found from 11 collinear starts. On the structure relaxed from parallel spins, rougher runs with fewer k-points give the states these energies in meV per Ru, by the share of Ru–Ru pairs that are opposed: this order (all at 3.58 Å, none at 5.46 Å and none at 5.52 Å), −35; all at 3.58 Å, none at 5.46 Å and all at 5.52 Å, −33; half at 3.58 Å, all at 5.46 Å and none at 5.52 Å, −22; half at 3.58 Å, none at 5.46 Å and none at 5.52 Å, −19.1; parallel, 0. With each relaxed and with the full k-points, this state lies 38 meV per Ru below parallel spins. The list leaves out further states, from −16.2 up."], "run_times": {"this_calculation": ["The learned potential PET-OMat, finite-difference Hessian to precondition DFT's relaxation, 2 runs (12 atoms): 8 to 10 s each on 4 vCPUs (AMD EPYC)."]}}], "notes_on_the_results": {"notes": ["HSE06 can hold up moments and open a false gap in a compound of a 4d or 5d metal that is really a metal, as many ruthenates and molybdates are.", "The structure was relaxed as a metal's, since r²SCAN leaves it no gap.", "The remaining notes are on the crystal's structure and ground state.", "The ground state leaves out spin–orbit coupling, which is strong on Ru, and can change or remove the moments, and with them the order and any gap."]}, "run_times": {"this_property": ["Our DFT code, HSE06 single point with band energies (24 atoms, 64 k-points, bands at 2 k-points, spin-polarised): 1.8 min on 16 vCPUs (AMD EPYC).", "Our DFT code, PBEsol+U single point, 6 runs (24 atoms, 12 k-points, spin-polarised): 8 to 12 s each on 4 vCPUs (AMD EPYC), summing to 59 s.", "Our DFT code, PBEsol+U search for the lowest filling of the orbitals (24 atoms, 12 k-points, spin-polarised, light settings): 17 s on 4 vCPUs (AMD EPYC).", "Our DFT code, HSE06 single point with band energies (24 atoms, 64 k-points, bands at 2 k-points, spin-polarised): 11 min on 16 vCPUs (AMD EPYC).", "Together these used 3.4 vCPU-hours."]}}